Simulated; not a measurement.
{"formula": "Ti6IrSn", "space_group": "Amm2", "property": "electric field gradients and quadrupole couplings", "method": {"name": "r²SCAN", "program": "dft", "known_error": "These runs use the DFT code's usual PAW data, as the ground state did."}, "notes": ["The gradients are for atoms at rest. Vzz is the tensor's principal value of largest size. A coupling is the size of eQVzz/h, for the isotope's tabulated quadrupole moment Q (Stone, IAEA, INDC(NDS)-0833, 2021). A site's number counts its element's sites in the structure's order.", "Spin–orbit coupling is left out, which can move the gradients at and beside Ir and Sn. In our tests it moved some heavy elements' by next to nothing, and Bi's in Bi₂Se₃ by over half.", "The gradients are those of the magnetic state, whose order, uneven filling of the orbitals or slight distortion can give a site a gradient or an asymmetry that the structure's symmetry forbids. Where it makes a site's atoms differ, the largest is given. An NQR line leaves out the hyperfine field of that order, which would split it.", "The remaining notes are on the crystal's structure and ground state.", "r²SCAN can give a metal moments that are too large, or that the real one lacks, and can choose the wrong order."], "caution": "Some of these results are doubtful; see the notes after them.", "values": {"sites": {"Ti1": {"Vzz_1e21_V_per_m2": -1.37, "asymmetry": 0.58, "isotope": "49Ti", "quadrupole_coupling_size_MHz": 8.17, "highest_NQR_line_MHz": 1.69}, "Ti2": {"Vzz_1e21_V_per_m2": 3.49, "asymmetry": 0.36, "isotope": "49Ti", "quadrupole_coupling_size_MHz": 20.9, "highest_NQR_line_MHz": 4.41}, "Ti3": {"Vzz_1e21_V_per_m2": 1.36, "asymmetry": 0.49, "isotope": "49Ti", "quadrupole_coupling_size_MHz": 8.13, "highest_NQR_line_MHz": 1.7}, "Ti4": {"Vzz_1e21_V_per_m2": 3.83, "asymmetry": 0.37, "isotope": "49Ti", "quadrupole_coupling_size_MHz": 22.8, "highest_NQR_line_MHz": 4.83}, "Ir": {"Vzz_1e21_V_per_m2": -8.07, "asymmetry": 0.87, "Vzz_axis": "along a", "isotope": "191Ir", "quadrupole_coupling_size_MHz": 159, "highest_NQR_line_MHz": 89.2}, "Sn": {"Vzz_1e21_V_per_m2": -3.6, "asymmetry": 0.37}}}, "structure": {"cell": {"a": 4.621, "b": 6.278, "c": 9.416}, "sites": [["Ti", "2a", 0, 0, 0], ["Ti", "2b", 0.5, 0, 0.2357], ["Ti", "4d", 0, 0.2482, 0.2361], ["Ti", "4e", 0.5, 0.2172, 0.5127], ["Ir", "2a", 0, 0, 0.4607], ["Sn", "2b", 0.5, 0, 0.7823]], "relaxed_in": "r²SCAN", "starting_structure": "a calculated one from the Alexandria database"}, "ground_state": {"method": "r²SCAN", "program": "dft", "energy_above_hull_meV_per_atom": 87, "magnetic_order": "antiferromagnetic"}, "notes_on_the_results": {"notes": ["By Löwdin's projections in the DFT code, Ir's d orbitals hold 7.95 electrons, and dxy + dx²−y² − (dxz + dyz)/2 − dz² is +0.01, with z along the axis of Vzz. These counts move charge from anions to cations, so they compare only between sites with like neighbours, and to about 0.03 electron. A positive imbalance makes Vzz more positive, but uneven p orbitals, which aren't counted, often outweigh it.", "The gradient at Ir is less sure than the known error says.", "At Ti1, Ti2, Ti3, Ti4 and Sn, a coarser mesh of k-points may change the gradient by up to a quarter, or by 0.04 × 10²¹ V/m² where it is small.", "Where the asymmetry is near 1, Vzz's sign and axis say little.", "The remaining notes are on the crystal's structure and ground state.", "Another structure of this formula, one from OQMD in space group Pm-3, lies 51 meV per atom below the crystal."]}, "run_times": {"this_property": ["r²SCAN single point with electric field gradients (16 atoms, 700 k-points, spin-polarised): 2.8 min on 16 vCPUs (Intel Xeon).", "r²SCAN single point with electric field gradients on a coarser k-mesh as a check (16 atoms, 320 k-points, spin-polarised): 2.2 min on 16 vCPUs (Intel Xeon).", "r²SCAN single point (16 atoms, 336 k-points, spin-polarised): 2.8 min on 16 vCPUs (Intel Xeon).", "Together these used 2.1 vCPU-hours."]}}